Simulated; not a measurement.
{"formula": "KMnF3", "space_group": "Pm-3m", "property": "relaxed structure and ground state", "method": {"name": "r²SCAN0", "program": "dft", "in_general": "The crystal is relaxed with density functional theory in a plane-wave PAW code, using r²SCAN0, a hybrid of r²SCAN with a quarter of exact exchange, with spin. DFT starts from a learned potential's guess (PET-MAD or PET-OMat) where that lies near the starting structure, and from the starting structure too where the guess goes far. A few collinear magnetic orders are tried wherever a moment survives, and the relaxation keeps the starting symmetry unless such an order lowers it. All this is at 0 K, for perfectly ordered crystals, without zero-point energy, spin–orbit coupling, a Hubbard U or long-range dispersion forces. Here r²SCAN relaxes each crystal first and searches its magnetic orders. r²SCAN0 then relaxes it again on a coarser k-mesh, and its energy is corrected to the usual mesh by the change that r²SCAN shows between the two. In HSE06, where we tested it, that leaves an error of about 2 meV per atom in an insulator, and up to 20 in a metal. Where both functionals give a crystal no moments and a gap of over 0.15 eV, and r²SCAN shows that the coarser mesh displaces its structure, that is corrected in the same way."}, "values": {"volume_Å3_per_atom": 14.45, "density_g_per_cm3": 3.47, "formation_energy_eV_per_atom": -3.185, "band_gap_eV": 6.4, "least_direct_gap_eV": 6.49, "magnetic_order": "antiferromagnetic", "net_spin_moment_μB_per_formula_unit": 0.0, "largest_atomic_spin_moment_μB": 4.26}, "structure": {"cell": {"a": 4.165}, "sites": [["K", "1a", 0, 0, 0], ["Mn", "1b", 0.5, 0.5, 0.5], ["F", "3c", 0, 0.5, 0.5]], "relaxed_in": "r²SCAN0", "starting_structure": "a measured one from the Crystallography Open Database", "before_relaxation": {"space_group": "Pm-3m", "cell": {"a": 4.189}, "sites": [["K", "1a", 0, 0, 0], ["Mn", "1b", 0.5, 0.5, 0.5], ["F", "3c", 0, 0.5, 0.5]]}}, "measured": ["Measured at 298 K: a = 4.189 Å (Ivanov et al., Acta Crystallographica B, 2004; COD 2102562). The relaxed volume is 1.7% smaller."], "notes_on_the_results": {"notes": ["Relaxed KMnF₃: space group Pm-3m, 5 atoms in the primitive cell, 14.45 Å³ per atom, 3.47 g/cm³", "Neighbours: K has 12 F at 2.95 Å [KF₁₂ cuboctahedron]. Mn has 6 F at 2.08 Å [MnF₆ octahedron]. F has 2 Mn at 2.08 Å (180° apart) and 4 K at 2.95 Å. The shortest K–Mn distance is 3.61 Å.", "Formation energy: −3.185 eV per atom, from bcc K (space group Im-3m), antiferromagnetic δ-Mn (space group Im-3m, not its usual form) and F₂ molecules.", "Magnetism: antiferromagnetic, with no net moment. Spins are opposed in all of the Mn–Mn pairs at 4.17 Å and in none at 5.89 Å. The spins form alternating (111) layers, 2.4 Å apart. The pairs that F bridges at over 140° are Mn–F–Mn at 4.17 Å (180°), all opposed. The moments within atomic spheres, whose radii are about 0.4 of each atom's shortest bond and so grow with it, are Mn ±4.26 μB. r²SCAN searched the magnetic orders from four collinear starts, and its best with opposed spins was then relaxed in r²SCAN0, as were parallel spins. In r²SCAN0 it lies 31 meV per Mn below them. In r²SCAN itself, the best order with opposed spins lies 52 meV per Mn below parallel spins.", "r²SCAN had relaxed the crystal to 14.67 Å³ per atom.", "Band gap (r²SCAN0): 6.40 eV, indirect. The least direct gap is 6.49 eV. That is in the zone of the magnetic cell, which is twice as large as the crystal's primitive cell and folds its bands. On this structure r²SCAN's gap is 3.31 eV, and its least direct gap is 3.43 eV."]}, "run_times": {"this_calculation": ["r²SCAN single point, 13 runs (spin-polarised): from 4 s (5 atoms, 128 k-points) to 20 s (10 atoms, 64 k-points, light settings) on 4 vCPUs, summing to 1.9 min.", "r²SCAN relaxation (5 atoms, 128 k-points, spin-polarised, 5 steps): 6 s on 4 vCPUs (AMD EPYC).", "r²SCAN0 single point, 3 runs (spin-polarised): from 5 s (5 atoms, 54 k-points) to 10 s (10 atoms, 4×4×4 k-mesh) on 16 vCPUs (AMD EPYC), summing to 21 s.", "PBEsol+U single point, 2 runs (spin-polarised): 4 s (10 atoms, 16 k-points) and 4 s (5 atoms, 32 k-points) on 4 vCPUs (AMD EPYC).", "r²SCAN0 single point, 2 runs (spin-polarised): 16 s (5 atoms, 54 k-points) and 31 s (10 atoms, 3×3×3 k-mesh) on 16 vCPUs (AMD EPYC).", "r²SCAN0 relaxation, 2 runs (spin-polarised, 4 steps): 18 s (10 atoms, 3×3×3 k-mesh) and 19 s (5 atoms, 54 k-points) on 16 vCPUs.", "r²SCAN single point with band energies, 2 runs (10 atoms, 7×7×7 k-mesh, spin-polarised): 6 s (bands at 12 k-points) and 8 s (bands at 33 k-points) on 4 vCPUs (AMD EPYC).", "Together these used 37 vCPU-minutes."]}}